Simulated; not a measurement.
{"formula": "Fe3Sn", "space_group": "P6_3/mmc", "property": "shifts of the vibrations at Γ with pressure", "method": {"name": "harmonic modes at Γ, from force constants by displacements in r²SCAN, in cells with 2% less and more volume, with the shape and atoms relaxed, in the same magnetic order", "program": "The DFT code, with our own scripts for the modes and their slopes", "known_error": "In our only test on a metal, Sb, the slope was nearly twice the measured one, while in 14 insulators without moments, half of 62 measured slopes, all under 10 cm⁻¹ per GPa, were met within 0.4."}, "notes": ["A Grüneisen parameter is −d ln ν/d ln V, and a slope is that times the frequency over the bulk modulus, both at zero pressure and 0 K.", "In our tests, two codes' Grüneisen parameters differed by up to 0.15 for lines above 170 cm⁻¹, and mostly by up to 0.4 for those from 90 to 150, and none under 90 was compared. For a line near 90 cm⁻¹ that pressure softens fast, they were −5.9 and −4.4.", "The k-points can move a metal's low modes far: in our tests a denser mesh raised one by half in one metal, and made a large imaginary one real in another.", "The values leave out spin–orbit coupling.", "The remaining notes are on the crystal's structure and ground state.", "r²SCAN puts the magnetic metals Cr, Fe and Co too low in energy beside many of their compounds, so one that has been made can seem unstable, most of all where that element is among its competing phases. r²SCAN puts grey tin, the reference for Sn, about 0.1 eV per atom too far below white tin, the metal (against the real difference in Mehl et al., arXiv:2010.07168). So a metal's formation energy can be about 0.1 eV too high for each Sn atom, as our fit to measured intermetallics also finds, with a wide scatter. That changes its energy above the hull only where elemental Sn is a competing phase.", "r²SCAN can give a metal moments that are too large, or that the real one lacks, and can choose the wrong order."], "caution": "Some of these results are doubtful; see the notes after them.", "structure": {"cell": {"a": 5.484, "c": 4.351}, "sites": [["Fe", "6h", 0.8493, 0.6986, 0.25], ["Sn", "2c", "1/3", "2/3", 0.25]], "relaxed_in": "r²SCAN", "starting_structure": "a measured one from the Crystallography Open Database"}, "values": {"highest_mode_slope_cm-1_per_GPa": 3.6, "highest_mode_gruneisen_parameter": 1.62, "least_gruneisen_parameter_of_modes_from_50_cm-1": 0.35, "modes": [{"frequency_cm-1": 103, "symmetry": "E2g", "allowed_in": "Raman", "gruneisen_parameter": 0.7, "slope_cm-1_per_GPa": 0.6, "kinetic_energy_and_motion": "Sn 51%, Fe 49%"}, {"frequency_cm-1": 112, "symmetry": "B1g", "allowed_in": "neither Raman nor infrared", "gruneisen_parameter": 1.3, "slope_cm-1_per_GPa": 1.2, "kinetic_energy_and_motion": "Sn 88%"}, {"frequency_cm-1": 133, "symmetry": "E1g", "allowed_in": "Raman", "gruneisen_parameter": 2.3, "slope_cm-1_per_GPa": 2.5, "kinetic_energy_and_motion": "Fe 100%"}, {"frequency_cm-1": 136, "symmetry": "E2g", "allowed_in": "Raman", "gruneisen_parameter": 1.5, "slope_cm-1_per_GPa": 1.7, "kinetic_energy_and_motion": "Fe 75%, Sn 25%"}, {"frequency_cm-1": 170, "symmetry": "A2u", "allowed_in": "infrared", "gruneisen_parameter": 2.51, "slope_cm-1_per_GPa": 3.6, "kinetic_energy_and_motion": "Sn 59%, Fe 41%"}, {"frequency_cm-1": 171, "symmetry": "A2g", "allowed_in": "neither Raman nor infrared", "gruneisen_parameter": 2.52, "slope_cm-1_per_GPa": 3.6, "kinetic_energy_and_motion": "Fe 100%"}, {"frequency_cm-1": 176, "symmetry": "E1u", "allowed_in": "infrared", "gruneisen_parameter": 1.39, "slope_cm-1_per_GPa": 2.0, "kinetic_energy_and_motion": "Fe 59%, Sn 41%"}, {"frequency_cm-1": 202, "symmetry": "B2u", "allowed_in": "neither Raman nor infrared", "gruneisen_parameter": 0.35, "slope_cm-1_per_GPa": 0.6, "kinetic_energy_and_motion": "Fe 100%"}, {"frequency_cm-1": 206, "symmetry": "B1u", "allowed_in": "neither Raman nor infrared", "gruneisen_parameter": 1.82, "slope_cm-1_per_GPa": 3.1, "kinetic_energy_and_motion": "Fe 100%"}, {"frequency_cm-1": 213, "symmetry": "E2u", "allowed_in": "neither Raman nor infrared", "gruneisen_parameter": 1.54, "slope_cm-1_per_GPa": 2.7, "kinetic_energy_and_motion": "Fe 100%"}, {"frequency_cm-1": 243, "symmetry": "A1g", "allowed_in": "Raman", "gruneisen_parameter": 0.73, "slope_cm-1_per_GPa": 1.5, "kinetic_energy_and_motion": "Fe 100%"}, {"frequency_cm-1": 244, "symmetry": "E1u", "allowed_in": "infrared", "gruneisen_parameter": 1.73, "slope_cm-1_per_GPa": 3.5, "kinetic_energy_and_motion": "Fe 83%, Sn 17%"}, {"frequency_cm-1": 257, "symmetry": "E2g", "allowed_in": "Raman", "gruneisen_parameter": 1.87, "slope_cm-1_per_GPa": 4.0, "kinetic_energy_and_motion": "Fe 76%, Sn 24%"}, {"frequency_cm-1": 267, "symmetry": "B1g", "allowed_in": "neither Raman nor infrared", "gruneisen_parameter": 1.62, "slope_cm-1_per_GPa": 3.6, "kinetic_energy_and_motion": "Fe 88%"}], "bulk_modulus_GPa": 120, "percent_change_of_axes_for_1_percent_of_volume": {"a": 0.37, "c": 0.26}}, "ground_state": {"method": "r²SCAN", "program": "dft", "energy_above_hull_meV_per_atom": 64, "magnetic_order": "ferromagnetic"}, "notes_on_the_results": {"notes": ["If it's really a metal, free electrons largely hide the infrared lines.", "A separate calculation of its harmonic spectrum, by frozen waves, found no imaginary mode at its own wavevectors."]}, "run_times": {"this_property": ["r²SCAN relaxation in a fixed cell, 7 runs (8 atoms, 972 k-points, spin-polarised): from 10 s (1 step) to 25 s (3 steps) on 16 vCPUs (AMD EPYC), summing to 2.2 min.", "r²SCAN finite-difference Γ-point phonons with their ground state, 3 runs (8 atoms, 972 k-points, spin-polarised): 4.3 to 5.4 min each on 16 vCPUs (AMD EPYC), summing to 15 min.", "Together these used 4.6 vCPU-hours."]}}